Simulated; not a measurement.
{"formula": "Cs2Zn2O3", "space_group": "C2/m", "property": "Bader charges", "method": {"name": "r²SCAN, with Bader's analysis of the density", "program": "our DFT code", "known_error": "In our tests on over 100 crystals, our DFT code's and VASP's mean charges of an element differed by 0.01 e in the median, and by about 0.3 e at most, in perchlorates, where our DFT code's match a calculation with all the electrons."}, "notes": ["A Bader charge is not an oxidation state: in a salt it's usually smaller, and in an alloy it also counts how the atoms share the space.", "Our own script averages the atoms' charges, and gives any maximum of the density on a bond between two like atoms of a non-metal or metalloid to those atoms.", "The remaining notes are on the crystal's structure and ground state.", "The gap of an oxide of Zn, Cd, In or tetravalent Sn in r²SCAN is often half the real one."], "caution": "The crystal's structure or ground state is in some doubt; see the notes after the results.", "values": {"mean_charges_e": {"Cs": 0.8, "Zn": 1.2, "O": -1.34}, "mean_basin_volumes_Å3": {"Cs": 31.0, "Zn": 11.1, "O": 15.4}}, "structure": {"cell": {"a": 11.292, "b": 3.566, "c": 7.732, "beta": 123.09}, "sites": [["Cs", "4i", 0.4342, 0, 0.6681], ["Zn", "4i", 0.1915, 0, 0.0712], ["O", "2a", 0, 0, 0], ["O", "4i", 0.2099, 0, 0.8183]], "relaxed_in": "r²SCAN", "starting_structure": "a calculated one from the Alexandria database"}, "ground_state": {"method": "r²SCAN", "program": "our DFT code", "energy_above_hull_meV_per_atom": 21, "magnetic_order": "none"}, "notes_on_the_results": {"notes": ["The remaining notes are on the crystal's structure and ground state.", "Learned potentials relaxed some other structures of this formula and put them higher, and DFT didn't calculate them, so one may still be lower."]}, "run_times": {"this_property": ["Our DFT code, r²SCAN single point with Bader charges (7 atoms, 300 k-points): 28 s on 4 vCPUs (Intel Xeon)."]}}